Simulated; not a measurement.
{"formula": "Ca3Pd2Ag2", "space_group": "Cmmm", "property": "plasma frequency and Fermi velocity", "method": {"name": "r²SCAN", "program": "The DFT code and BoltzTraP2 26.3.1", "known_error": "In our tests on 28 metals, its plasma frequencies missed the measured ones by 13% in the median and were mostly too high, most of all in the magnets Fe and FeSn, at 1.7 and 2.6 times the measured."}, "notes": ["BoltzTraP2 interpolated the bands from 585 irreducible k-points. The sums over the Fermi surface are at 300 K, without spin–orbit coupling. The plasma frequency is Drude's, unscreened. All electrons are taken to have one mean free path λ, which isn't calculated. Correlations that make electrons heavier are left out."], "structure": {"cell": {"a": 4.075, "b": 20.718, "c": 3.848}, "sites": [["Ca", "2a", 0, 0, 0], ["Ca", "4i", 0, 0.173, 0], ["Pd", "4j", 0, 0.2938, 0.5], ["Ag", "4j", 0, 0.4266, 0.5]], "relaxed_in": "r²SCAN", "starting_structure": "a calculated one from the Alexandria database"}, "values": {"plasma_frequency_eV": 4.99, "rms_fermi_velocity_1e5_m_per_s": 7.27, "resistivity_times_mean_free_path_1e-16_ohm_m2": 15.6, "lowest_plasma_frequency_eV": 4.4, "highest_plasma_frequency_eV": 5.93, "resistivity_times_mean_free_path_along_best_axis_1e-16_ohm_m2": 11.0, "resistivity_times_mean_free_path_along_worst_axis_1e-16_ohm_m2": 20.5}, "ground_state": {"method": "r²SCAN", "program": "dft", "energy_above_hull_meV_per_atom": 71, "magnetic_order": "none"}, "notes_on_the_results": {"notes": ["The plasma frequency is 5.93 eV along b, 4.50 along a and 4.40 along c, with a root mean square of 4.99. On their own k-mesh, these sums have 0.42 states per eV and atom at the Fermi level.", "The resistivity times λ is 11.0 × 10⁻¹⁶ Ω m² along b, 18.8 along a and 20.5 along c, with a harmonic mean of 15.6."]}, "run_times": {"this_property": ["r²SCAN single point with band energies (7 atoms, 288 k-points, bands at 96 k-points): 22 s on 4 vCPUs (AMD EPYC).", "r²SCAN single point with band energies, 4 runs (7 atoms, 288 k-points): from 13 s (bands at 224 k-points) to 16 s (bands at 320 k-points) on 16 vCPUs (AMD EPYC), summing to 57 s.", "BoltzTraP2, band interpolation and Boltzmann transport, 3 runs (7 atoms, 5 bands): from 12 s (96 irreducible k-points) to 16 s (224 irreducible k-points) on 4 vCPUs (AMD EPYC), summing to 41 s.", "Together these used 19 vCPU-minutes."]}}